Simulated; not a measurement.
{"formula": "CsTlGeO2Se", "space_group": "P-1", "property": "Bader charges", "method": {"name": "r²SCAN+rVV10, with Bader's analysis of the density", "program": "our DFT code", "known_error": "In our tests on over 100 crystals, our DFT code's and VASP's mean charges of an element differed by 0.01 e in the median, and by about 0.3 e at most, in perchlorates, where our DFT code's match a calculation with all the electrons."}, "notes": ["A Bader charge is not an oxidation state: in a salt it's usually smaller, and in an alloy it also counts how the atoms share the space.", "Our own script averages the atoms' charges, and gives any maximum of the density on a bond between two like atoms of a non-metal or metalloid to those atoms.", "The values leave out spin–orbit coupling.", "The remaining notes are on the crystal's structure and ground state.", "The gap in r²SCAN+rVV10 is typically 20 to 30% too narrow, by our tests.", "With spin–orbit coupling a gap in r²SCAN+rVV10 is usually too narrow, so it needn't be nearer the real one than the gap without."], "values": {"mean_charges_e": {"Cs": 0.85, "Tl": 0.59, "Ge": 1.98, "O": -1.29, "Se": -0.84}, "mean_basin_volumes_Å3": {"Cs": 36.3, "Tl": 31.7, "Ge": 10.6, "O": 17.6, "Se": 35.8}}, "structure": {"cell": {"a": 6.626, "b": 6.779, "c": 8.153, "alpha": 84.17, "beta": 63.65, "gamma": 66.25}, "sites": [["Cs", "2i", 0.128, 0.1475, 0.095], ["Tl", "2i", 0.2814, 0.2471, 0.5701], ["Ge", "2i", 0.4358, 0.4583, 0.1742], ["O", "2i", 0.2907, 0.5253, 0.0168], ["O", "2i", 0.5092, 0.8039, 0.7701], ["Se", "2i", 0.2333, 0.716, 0.4172]], "relaxed_in": "r²SCAN+rVV10", "starting_structure": "a calculated one from the Open Quantum Materials Database"}, "ground_state": {"method": "r²SCAN+rVV10", "program": "our DFT code", "energy_above_hull_meV_per_atom": 85, "magnetic_order": "none"}, "run_times": {"this_property": ["Our DFT code, r²SCAN+rVV10 single point with Bader charges (12 atoms, 140 k-points): 21 s on 16 vCPUs (Intel Xeon)."]}}